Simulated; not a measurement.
{"case": "Ti in place of Ni at the interface of NiSi₂(111) on Si(111), type B", "method": "The results below are calculated by density functional theory, and not measured. Each follows the name of its functional. The learned potential PET-MAD relaxed 92 starting structures. From its lowest, undistorted sites and displacements of the best, r²SCAN in our DFT code (PAW, 500 eV, Gaussian smearing of 0.1 eV) relaxed 16 to 0.02 eV/Å on a shifted 3×3 k-mesh, and gave the listed sites' values on 6×6. The slab has a dipole correction. Its two ends are held, at the distance that PET-MAD's relaxation or else the clean cell gave, unless r²SCAN's stress across it was over 0.3 GPa and so reset that. HSE06, also in our DFT code, ran on the whole cell at r²SCAN's structures. Its value is its difference from r²SCAN on 4×4, added to r²SCAN's. Taking that on 3×3 instead moves the energies and shifts that are given by up to 0.05 eV. For 3 of HSE06's sites our DFT code warned that a state with a gap or unpaired electrons might lie lower, which wasn't pursued. Band edges are the bulk crystal's in the same functional, placed in the cell by the potential at its atoms. For the lower density, only each region's lowest site, and any undistorted rival of a distorted one, were relaxed again by r²SCAN in a wider cell, with spin where they had it and values on 3×3. The meshes leave a change of under about 0.03 eV between the densities unresolved. A site has spin only where a moment is given. Nothing has spin–orbit coupling.", "check_against_measurements": "This method failed its check against measurements: r²SCAN missed 14 segregation and partition energies at silicides and germanides by 0.46 eV (root mean square), against 0.28 eV for guessing zero, though nearly all of those rest on one study each and about half weren't at equilibrium. Its shifts at the lowest site missed 22 measured changes in the effective barrier, mostly at unknown densities of dopant, by 0.26 eV, against 0.29 eV for guessing no change, and had the right sign for only 11 of the 15 that were 0.1 eV or more. No measurement tested the segregation energy from the semiconductor's interior, which site is lowest, the barriers themselves, or any value in HSE06 or at the lower density.", "numerical_checks": "In 24 cases at contacts, r²SCAN single points in VASP came within 0.08 eV of our DFT code's for one segregation energy each and any shift, and a finer k-mesh moved those by up to 0.04 eV. A longer search found no lower site for that energy but for a form of Se in Si that only a dense sheet can take. A slab thinner by a fifth moved four dopants' energies at one contact by up to 0.07 eV from the semiconductor's interior and 0.13 eV from the metal's.", "limits": "This is one ordered interface at 0 K, with one dopant atom in each cell. It has no steps, dislocations, vacancies, clusters or second phases, which can dominate a real sample, and nothing tests whether so much of the dopant would dissolve.", "interface": "Calculated figures here are r²SCAN's, unless another method is named. NiSi₂ (fluorite type, space group Fm-3m, with a = 5.39 Å before straining) is laid with its (111) face on Si(111), and its [−1 0 1] direction along the semiconductor's [1 0 −1]. The semiconductor has r²SCAN's own lattice, and the contact is strained to fit it, by +1.1% both along that direction and across it. That leaves it under a mean tension of 2.2 GPa, which a relaxed film lacks. That stress lowers a dopant's energy inside the contact by about 0.07 eV for each 5 Å³ that it adds, and does the opposite for one that shrinks the crystal. The Si ends in a plane of 4 Si. The next plane has 4 Si, and the one over it 4 Ni. The bonds from the semiconductor to the contact, up to 1.2 times the sum of the covalent radii, are 4 Si–Si of 2.36 Å. In type B the silicide is turned by 180° about the normal. Each Ni atom at the interface has seven Si neighbours. The slab has 29 Å of the semiconductor under 14 Å of the contact. The contact's far face is held on the strained crystal's sites, and is bare. Hydrogen closes every bond of the semiconductor's far face. The learned potential PET-MAD searched over where each crystal ends and how the two lie, with single atoms of Ni and Si added or removed, and r²SCAN relaxed 3 of its lowest structures. The lowest with no twin inside the Si was taken. Short anneals with that potential then found no lower arrangement of the same atoms. The search may have missed a lower structure, and kept only abrupt ones, so any mixing or further reaction of the two crystals is left out. The structure wasn't compared with a measured one.", "definitions": "The segregation energy is that of the cell with Ti on the lowest site found at the interface, less that with it on the lowest found in one side's interior, both in place of Ni. It is negative where the dopant prefers the interface, which reaches from about 3.1 Å under the boundary to 3.4 Å over it. The boundary is the height at which Si, below, meets NiSi₂. The energies in sites count from that lowest site at the interface. Every cell is neutral and has one dopant, so in an interior too the dopants form a sheet. Its carriers can pass to the other side, 1 to 2 nm away, so that reference isn't a bulk crystal's at a set Fermi level. The shift is the doped cell's barrier for electrons less the clean cell's, from the electrostatic potential at the deep atoms of each side, so that it includes any band bending in the first 1 to 2 nm. The barrier for holes changes by as much the other way. A barrier lies between the Fermi level and a band edge of bulk Si, and is negative where the Fermi level is in that band. Ti was also tried in place of Si or as an interstitial, with DFT only where the potential put that near the lowest. Sites that replace different atoms are compared at the chemical potentials that the crystals Si and NiSi₂ set.", "warnings": ["Some of these results are doubtful; see the notes after them."], "dopant_density_in_1e14_per_cm2": 1.95, "segregation_energy_eV": {"from the interior of NiSi₂": {"r2SCAN": -0.18, "HSE06": 0.14}}, "electron_barrier_shift_eV": {"r2SCAN": -0.57, "HSE06": -0.65}, "lowest_site_at_the_interface": {"relaxed_in": "r2SCAN", "place": "the second atomic layer of NiSi₂", "sort": "in place of Ni", "height_over_the_boundary_A": 0.9, "neighbours": "11 Si at 2.46 to 3.06 Å", "replaces_atom": 80, "moved_off_that_site_A": 1.1}, "barriers_eV": {"r2SCAN": {"clean": {"for electrons": 0.69, "for holes": 0.09}, "doped": {"for electrons": 0.12, "for holes": 0.66}}, "HSE06": {"clean": {"for electrons": 0.87, "for holes": 0.28}, "doped": {"for electrons": 0.22, "for holes": 0.93}}}, "at_a_lower_density_in_r2SCAN": {"dopant_density_in_1e14_per_cm2": 0.49, "segregation_energy_eV": {"from the interior of NiSi₂": -0.17}, "electron_barrier_shift_eV": -0.14, "neighbours_at_the_interface": "10 Si at 2.46 to 3.09 Å"}, "over_all_sorts_of_site_in_r2SCAN": {"lowest_sort": {"at the interface": "in place of Si", "inside Si": "as an interstitial", "inside NiSi₂": "in place of Si"}, "segregation_energy_eV": {"from the interior of Si": -1.99, "from the interior of NiSi₂": 0.11}, "electron_barrier_shift_eV": 0.05}, "sites": [{"relaxed_in": "r2SCAN", "place": "the interior of Si", "sort": "as an interstitial", "height_over_the_boundary_A": -13.0, "neighbours": "10 Si at 2.44 to 2.77 Å", "moment_muB": {"r2SCAN": 2.3}, "counts_as_the_interface": false, "energy_eV": {"r2SCAN": 0.71}, "raises_the_upper_ends_levels_against_the_lowers_by_eV": {"r2SCAN": 0.63}}, {"relaxed_in": "r2SCAN", "place": "the second atomic layer of NiSi₂", "sort": "in place of Ni", "height_over_the_boundary_A": 0.9, "neighbours": "11 Si at 2.46 to 3.06 Å", "replaces_atom": 80, "moved_off_that_site_A": 1.1, "counts_as_the_interface": true, "energy_eV": {"r2SCAN": 0.0, "HSE06": 0.0}, "electron_barrier_shift_eV": {"r2SCAN": -0.57, "HSE06": -0.65}}, {"relaxed_in": "r2SCAN", "place": "the third atomic layer of NiSi₂", "sort": "in place of Si", "height_over_the_boundary_A": 2.6, "neighbours": "4 Ni at 2.34 to 2.51 Å and 6 Si at 2.65 to 2.74 Å", "replaces_atom": 82, "counts_as_the_interface": true, "energy_eV": {"r2SCAN": -1.28, "HSE06": -1.35}, "electron_barrier_shift_eV": {"r2SCAN": 0.05, "HSE06": 0.14}}, {"relaxed_in": "r2SCAN", "place": "the interior of NiSi₂", "sort": "in place of Si", "height_over_the_boundary_A": 7.2, "neighbours": "4 Ni at 2.38 to 2.40 Å and 6 Si at 2.71 to 2.72 Å", "replaces_atom": 105, "counts_as_the_interface": false, "energy_eV": {"r2SCAN": -1.37}}, {"relaxed_in": "r2SCAN", "place": "the interior of NiSi₂", "sort": "in place of Ni", "height_over_the_boundary_A": 8.0, "neighbours": "8 Si at 2.47 to 2.49 Å", "replaces_atom": 107, "counts_as_the_interface": false, "energy_eV": {"r2SCAN": 0.18, "HSE06": -0.14}}, {"relaxed_in": "r2SCAN", "place": "the interior of NiSi₂", "sort": "in place of Si", "height_over_the_boundary_A": 8.8, "neighbours": "4 Ni at 2.39 to 2.41 Å and 6 Si at 2.69 to 2.72 Å", "replaces_atom": 109, "counts_as_the_interface": false, "energy_eV": {"r2SCAN": -1.39}}], "change_in_an_electrons_potential_energy": {"about": "In r²SCAN, with the dopant on that lowest site: the median over the other atoms in slices of 4 Å, against the deep atoms of Si.", "height_over_the_boundary_A": [-30, -27, -22, -17, -14, -10, -6, -2, 2, 6, 10, 14], "eV": [0.0, 0.0, 0.0, 0.0, 0.0, -0.01, -0.02, -0.04, 0.47, 0.54, 0.58, 0.56]}, "structures": {"about": "Cartesian positions in Å, both relaxed in r²SCAN. The doped one has the lowest site at the interface, and began from PET-MAD's relaxed structure. Atoms count from 1.", "cell": [[7.6993, 0.0, 0.0], [-3.8496, 6.6678, 0.0], [0.0, 0.0, 59.7085]], "boundary_z": 38.21, "held_atoms": [1, 2, 8, 9, 15, 16, 22, 23, 29, 30, 31, 32, 111, 113, 114, 121, 123, 124, 131, 133, 134, 141, 143, 144], "clean": ["Si 3.845 2.228 7.995", "Si 5.770 3.340 8.754", "Si -1.931 3.341 11.108", "Si -0.007 4.453 11.895", "Si -0.009 4.453 14.251", "Si 1.916 5.565 15.037", "Si 1.914 5.565 17.394", "Si 1.922 5.563 7.995", "Si -0.003 0.006 8.755", "Si 7.693 0.007 11.109", "Si 1.918 1.119 11.895", "Si 1.916 1.119 14.252", "Si 3.841 2.231 15.037", "Si 3.839 2.231 17.394", "Si -0.003 2.229 7.996", "Si 1.921 3.341 8.756", "Si 1.919 3.341 11.110", "Si 3.843 4.453 11.896", "Si 3.841 4.453 14.252", "Si -1.934 5.565 15.037", "Si -1.935 5.565 17.394", "Si -1.929 5.562 7.995", "Si 3.846 0.006 8.754", "Si 3.843 0.007 11.109", "Si 5.767 1.119 11.895", "Si 5.766 1.119 14.251", "Si -0.009 2.231 15.037", "Si -0.011 2.231 17.394", "H 3.842 2.230 6.500", "H 1.920 5.561 6.500", "H 0.000 2.229 6.501", "H -1.929 5.562 6.500", "Si 7.688 0.009 18.180", "Si 7.686 0.010 20.537", "Si 1.911 1.121 21.322", "Si 1.910 1.122 23.679", "Si 3.834 2.234 24.465", "Si 3.832 2.234 26.822", "Si 5.756 3.346 27.607", "Si 5.755 3.346 29.964", "Si -0.020 4.458 30.750", "Si -0.023 4.459 33.107", "Si 1.902 5.571 33.892", "Si 5.763 3.343 18.180", "Si -1.938 3.343 20.537", "Si -0.013 4.455 21.322", "Si -0.015 4.456 23.679", "Si 1.909 5.567 24.465", "Si 1.907 5.568 26.822", "Si 7.681 0.012 27.607", "Si 7.680 0.012 29.964", "Si 1.905 1.124 30.750", "Si 1.902 1.125 33.107", "Si 3.826 2.237 33.892", "Si 3.839 0.009 18.180", "Si 3.837 0.010 20.537", "Si 5.761 1.121 21.322", "Si 5.759 1.122 23.679", "Si -0.016 2.233 24.465", "Si -0.018 2.234 26.822", "Si 1.907 3.346 27.607", "Si 1.905 3.346 29.964", "Si 3.829 4.458 30.750", "Si 3.827 4.459 33.107", "Si -1.948 5.571 33.892", "Si 1.914 3.343 18.180", "Si 1.912 3.344 20.536", "Si 3.836 4.455 21.322", "Si 3.834 4.456 23.679", "Si -1.941 5.567 24.465", "Si -1.943 5.568 26.822", "Si 3.831 0.012 27.607", "Si 3.830 0.012 29.964", "Si 5.754 1.124 30.750", "Si 5.752 1.125 33.107", "Si -0.023 2.237 33.892", "Si 1.907 5.567 36.251", "Si 7.682 0.010 37.032", "Si 7.652 0.027 39.392", "Ni 1.877 5.584 40.234", "Si 1.863 5.592 42.462", "Si 1.875 1.140 40.777", "Ni -0.063 4.481 43.215", "Si 3.831 2.233 36.251", "Si 5.757 3.344 37.032", "Si 5.728 3.361 39.393", "Ni 3.802 2.250 40.234", "Si 3.788 2.258 42.462", "Si -0.050 4.474 40.777", "Ni 1.862 1.147 43.215", "Si -1.943 5.567 36.251", "Si 3.832 0.010 37.032", "Si 3.803 0.027 39.393", "Ni -1.973 5.584 40.235", "Si -1.987 5.591 42.462", "Si 5.725 1.140 40.777", "Ni 3.787 4.481 43.215", "Si -0.018 2.233 36.251", "Si 1.907 3.344 37.032", "Si 1.878 3.361 39.392", "Ni -0.048 2.250 40.234", "Si -0.062 2.258 42.462", "Si 3.800 4.474 40.777", "Ni 5.712 1.147 43.215", "Si 5.732 1.135 45.525", "Si 1.866 3.367 43.935", "Ni 3.811 0.021 46.274", "Si 3.834 0.008 48.603", "Si -0.035 2.242 47.041", "Ni -1.935 5.562 49.360", "Si -1.929 5.558 51.691", "Si 5.766 1.115 50.157", "Ni 3.845 4.446 52.450", "Si 3.846 0.001 53.209", "Si 3.808 4.469 45.525", "Si 3.790 0.034 43.935", "Ni 1.886 3.355 46.274", "Si 1.909 3.342 48.603", "Si -1.960 5.576 47.041", "Ni -0.011 2.228 49.360", "Si -0.004 2.224 51.691", "Si 3.842 4.449 50.157", "Ni 5.770 1.112 52.450", "Si 1.921 3.335 53.209", "Si 1.883 1.135 45.525", "Si 5.715 3.368 43.935", "Ni 7.661 0.022 46.274", "Si 7.684 0.008 48.603", "Si 3.814 2.242 47.041", "Ni 1.914 5.561 49.360", "Si 1.920 5.558 51.691", "Si 1.917 1.115 50.157", "Ni -0.004 4.446 52.450", "Si 7.695 0.001 53.209", "Si -0.042 4.468 45.525", "Si 7.640 0.033 43.935", "Ni 5.736 3.355 46.274", "Si 5.759 3.342 48.603", "Si 1.890 5.576 47.041", "Ni 3.839 2.228 49.360", "Si 3.845 2.224 51.691", "Si -0.008 4.449 50.157", "Ni 1.921 1.112 52.450", "Si 5.771 3.335 53.209"], "doped": ["Si 3.845 2.228 8.031", "Si 5.770 3.340 8.790", "Si -1.934 3.343 11.146", "Si -0.010 4.455 11.935", "Si -0.014 4.457 14.293", "Si 1.910 5.569 15.081", "Si 1.906 5.571 17.439", "Si 1.922 5.563 8.031", "Si -0.003 0.006 8.791", "Si 7.691 0.009 11.147", "Si 1.915 1.121 11.935", "Si 1.911 1.123 14.293", "Si 3.835 2.235 15.081", "Si 3.831 2.237 17.439", "Si -0.003 2.229 8.032", "Si 1.921 3.341 8.792", "Si 1.916 3.343 11.148", "Si 3.840 4.454 11.936", "Si 3.836 4.457 14.293", "Si -1.939 5.569 15.081", "Si -1.944 5.571 17.440", "Si -1.929 5.562 8.031", "Si 3.846 0.006 8.790", "Si 3.841 0.009 11.146", "Si 5.765 1.121 11.935", "Si 5.761 1.123 14.293", "Si -0.015 2.235 15.080", "Si -0.019 2.237 17.439", "H 3.842 2.230 6.536", "H 1.920 5.561 6.536", "H 0.000 2.229 6.537", "H -1.929 5.562 6.536", "Si 7.680 0.015 18.227", "Si 7.675 0.017 20.586", "Si 1.900 1.129 21.374", "Si 1.896 1.131 23.733", "Si 3.820 2.243 24.520", "Si 3.816 2.245 26.878", "Si 5.739 3.357 27.668", "Si 5.736 3.359 30.028", "Si -0.037 4.472 30.810", "Si -0.051 4.470 33.169", "Si 1.879 5.585 33.936", "Si 5.755 3.349 18.227", "Si -1.949 3.351 20.586", "Si -0.025 4.463 21.373", "Si -0.029 4.465 23.732", "Si 1.895 5.577 24.520", "Si 1.890 5.579 26.879", "Si 7.664 0.023 27.665", "Si 7.662 0.025 30.024", "Si 1.885 1.137 30.815", "Si 1.880 1.139 33.174", "Si 3.804 2.251 33.962", "Si 3.830 0.015 18.227", "Si 3.826 0.017 20.586", "Si 5.750 1.129 21.373", "Si 5.745 1.131 23.732", "Si -0.030 2.243 24.520", "Si -0.035 2.245 26.879", "Si 1.890 3.356 27.666", "Si 1.886 3.357 30.024", "Si 3.808 4.472 30.812", "Si 3.812 4.469 33.172", "Si -1.970 5.585 33.962", "Si 1.905 3.349 18.227", "Si 1.901 3.351 20.586", "Si 3.825 4.463 21.373", "Si 3.820 4.465 23.732", "Si -1.955 5.576 24.520", "Si -1.959 5.578 26.878", "Si 3.814 0.023 27.665", "Si 3.810 0.025 30.024", "Si 5.735 1.134 30.810", "Si 5.730 1.147 33.169", "Si -0.046 2.252 33.960", "Si 1.871 5.590 36.299", "Si 7.662 0.041 37.104", "Si 7.820 0.142 39.454", "Ti 1.849 5.604 39.173", "Si 1.851 5.602 42.149", "Si 1.853 1.156 40.999", "Ni -0.030 4.516 43.153", "Si 3.821 2.267 36.320", "Si 5.725 3.366 37.148", "Si 5.703 3.378 39.509", "Ni 3.760 2.258 40.319", "Si 3.768 2.264 42.532", "Si -0.019 4.524 40.731", "Ni 1.852 1.155 43.321", "Si -1.975 5.564 36.320", "Si 3.782 0.042 37.106", "Si 3.582 0.157 39.462", "Ni -1.997 5.620 40.319", "Si -2.000 5.608 42.532", "Si 5.699 1.093 40.730", "Ni 3.727 4.518 43.156", "Si -0.070 2.266 36.318", "Si 1.873 3.350 37.104", "Si 1.864 3.164 39.454", "Ni -0.049 2.253 40.317", "Si -0.064 2.262 42.531", "Si 3.729 4.518 40.742", "Ni 5.700 1.105 43.153", "Si 5.728 1.114 45.498", "Si 1.853 3.395 43.965", "Ni 3.816 0.021 46.293", "Si 3.847 0.002 48.613", "Si -0.042 2.248 47.034", "Ni -1.928 5.552 49.354", "Si -1.929 5.558 51.691", "Si 5.772 1.113 50.161", "Ni 3.845 4.446 52.450", "Si 3.846 0.001 53.209", "Si 3.783 4.485 45.497", "Si 3.795 0.033 43.964", "Ni 1.885 3.366 46.295", "Si 1.916 3.343 48.615", "Si -1.960 5.571 47.033", "Ni -0.011 2.229 49.356", "Si -0.004 2.224 51.691", "Si 3.850 4.445 50.161", "Ni 5.770 1.112 52.450", "Si 1.921 3.335 53.209", "Si 1.881 1.138 45.593", "Si 5.703 3.377 43.880", "Ni 7.653 0.020 46.295", "Si 7.687 0.003 48.615", "Si 3.821 2.247 47.033", "Ni 1.923 5.557 49.376", "Si 1.920 5.558 51.691", "Si 1.922 1.113 50.150", "Ni -0.004 4.446 52.450", "Si 7.695 0.001 53.209", "Si -0.024 4.486 45.498", "Si 7.612 0.034 43.965", "Ni 5.735 3.358 46.202", "Si 5.766 3.339 48.571", "Si 1.888 5.579 47.061", "Ni 3.852 2.228 49.354", "Si 3.845 2.224 51.691", "Si -0.003 4.446 50.161", "Ni 1.921 1.112 52.450", "Si 5.771 3.335 53.209"]}, "notes_on_the_results": {"warnings": ["At the interface r²SCAN puts Ti 1.28 eV lower in place of Si, so the main values aren't those of its lowest site.", "On some of the other sites r²SCAN's Fermi level reaches a band edge, which limits their shifts.", "Inside NiSi₂, r²SCAN puts Ti 1.57 eV lower in place of Si, so the main value from there isn't counted from its lowest site.", "In r²SCAN Ti lies lower inside NiSi₂ than on any site that was found at the interface."]}, "run_times": ["r²SCAN relaxation in our DFT code, 21 runs (144 to 145 atoms): 109 to 373 s each on 16 vCPUs (AMD EPYC, Intel Xeon).", "search of the dopant's sites with the learned potential PET-MAD (144 atoms): 220 s on 16 vCPUs (Intel Xeon).", "r²SCAN single point in our DFT code, 17 runs (2 to 145 atoms): 3 to 406 s each on 16 vCPUs (AMD EPYC).", "r²SCAN single point in our DFT code (145 atoms): 440 s on 32 vCPUs (AMD EPYC).", "HSE06 single point in our DFT code, 8 runs (144 atoms): 207 to 381 s each on 32 vCPUs (AMD EPYC).", "HSE06 single point in our DFT code (2 atoms): 7 s on 16 vCPUs (AMD EPYC).", "HSE06 single point in our DFT code (3 atoms): 29 s on 16 vCPUs (AMD EPYC).", "r²SCAN relaxation in our DFT code, 3 runs (576 atoms): 693 to 829 s each on 60 vCPUs (Intel Xeon).", "r²SCAN single point in our DFT code, 3 runs (576 atoms): 721 to 798 s each on 60 vCPUs (AMD EPYC, Intel Xeon).", "r²SCAN band edges of a bulk crystal in our DFT code, 2 runs (2 atoms): 5 s each on 16 vCPUs (AMD EPYC).", "HSE06 band edges of a bulk crystal in our DFT code (2 atoms): 7 s on 16 vCPUs (AMD EPYC)."]}